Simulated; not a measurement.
{"formula": "Sc2ZrZn8", "space_group": "Immm", "property": "orbital make-up of the electronic states", "method": {"name": "r²SCAN, with Löwdin's projections of the states", "program": "our DFT code", "known_error": "In our tests on 61 crystals, our DFT code and VASP agreed within 0.05 eV on a centre and 1 point on a share nine times in ten, but another choice of orbitals often changes a share by 10 to 60% of itself, and typically moves a centre by 0.1 eV, or by 0.3 for an early metal's d and 0.7 for a metal's p."}, "notes": ["Our DFT code projects the states on free atoms' orbitals, made orthogonal by Löwdin's method, and our own script averages over energy, so counts and shares are approximate.", "A shell's centre is the mean energy of the middle 80% of its filled states, over all its element's atoms, and its marks are the means around their 10% and 90% points. Its count includes its share of the bonds, so a formally empty shell has one too.", "In our tests against measurement (in arXiv:1505.05245 and arXiv:2007.11150), r²SCAN put the d states of Zn and Cd 1.6 to 3.2 eV too high.", "Energies are from the Fermi level, and states are counted down to −17 eV. A shell may have gaps between its marks, so its centre is a mean and needn't be a level. Weight in a distant band can pull a mark far out, and the centre too.", "Densities of states are of both spins, and are converged to about 5%, except beside narrow peaks and in dips. Those at the Fermi level are averaged over about 0.1 eV, so beside a steep edge they take in its tail.", "The rest of the states lies in shells that aren't named, such as most elements' outer s, or in no orbital, as between the atoms. Most metals' empty p shells aren't projected on, so their neighbours' counts and shares take in part of that weight.", "The d shell of Sc is wide enough to take in part of the neighbours' states, so its weight in the filled states and at the Fermi level can be too high."], "structure": {"cell": {"a": 4.626, "b": 5.563, "c": 13.91}, "sites": [["Sc", "4i", 0, 0, 0.3121], ["Zr", "2b", 0, 0.5, 0.5], ["Zn", "4f", 0.2528, 0.5, 0], ["Zn", "4j", 0.5, 0, 0.2014], ["Zn", "8l", 0, 0.2278, 0.1251]], "relaxed_in": "r²SCAN", "starting_structure": "a calculated one from the Alexandria database"}, "values": {"filled_shells": {"Sc 3d": {"electrons_per_atom": 2.4, "centre_eV": -1.78, "lower_mark_eV": -5.7, "upper_mark_eV": -0.3}, "Zr 4d": {"electrons_per_atom": 3.7, "centre_eV": -1.64, "lower_mark_eV": -5.4, "upper_mark_eV": -0.2}, "Zn 3d": {"electrons_per_atom": 9.9, "centre_eV": -7.53, "lower_mark_eV": -8.1, "upper_mark_eV": -7.0}}, "states_at_the_fermi_level_per_eV_per_atom": 0.48, "mean_states_per_eV_per_atom_in_ranges_from_the_fermi_level": {"−1.5 to 0 eV": 0.52, "−0.3 to 0 eV": 0.49, "0 to 0.3 eV": 0.39, "0 to 1.5 eV": 0.43}, "shares_at_the_fermi_level_percent": {"Zr 4d": 36, "Sc 3d": 32, "Zn 3d": 2, "the rest": 30}, "states_at_the_fermi_level_per_eV_per_atom_of_its_element": {"Sc 3d": 0.85, "Zr 4d": 1.92, "Zn 3d": 0.014}}, "ground_state": {"method": "r²SCAN", "program": "our DFT code", "energy_above_hull_meV_per_atom": 64, "magnetic_order": "none"}, "notes_on_the_results": {"notes": ["Within 1.5 eV of the Fermi level the density of states, per eV and atom and averaged over about 0.1 eV, is highest (0.67) at the upper end of that range. Within 1.5 eV of the Fermi level it is lowest (0.31) at +0.45 eV."]}, "run_times": {"this_property": ["Our DFT code, r²SCAN single point with density of states (11 atoms, 8×8×8 k-mesh, 15×15×15 k-mesh for the density of states): 40 s on 16 vCPUs (AMD EPYC)."]}}